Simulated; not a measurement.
{"formula": "V3SI3Br4", "space_group": "Cm", "property": "relaxed structure and formation energy", "method": {"name": "r²SCAN+U+rVV10 (U = 1 eV on V)", "program": "dft", "known_error": "On oxides and halides with a U in our tests, it missed measured formation enthalpies by 0.03 eV per atom and volumes by 2% on average. Its competing phases and elements may have used any of our builds. Put on one zero, their energies agreed within 0.13 meV per atom in nine of ten, but about one magnetic run in fifty ended in another state."}, "notes": ["A learned potential took the relaxation's first steps, and DFT finished it. No distortion of lower symmetry was looked for, except any that an order of spins or orbitals brings, so the crystal may be unstable against one.", "The values with spin–orbit coupling rest on a further run, with no atom moved and the spins started along c. All the others leave it out.", "The hull is built from a list of measured and predicted phases of these elements, in the same method. Most of those were relaxed by a learned potential and then loosely by DFT, which in a few left the potential's cell as it was.", "The energies of the metals with a U, and of O₂, F₂ and Cl₂, each have a shift that is fitted to measured formation enthalpies.", "A label such as V1 counts that element's sites, in the structure's order.", "Our list of phases has no other structure of this formula, so none was compared.", "In our tests on five chlorides and bromides, the gap in r²SCAN with a U was up to 1.5 eV too narrow.", "With spin–orbit coupling a gap in r²SCAN+U+rVV10 is usually too narrow, so it needn't be nearer the real one than the gap without.", "r²SCAN+U+rVV10 can choose the wrong magnetic order, or give one to a crystal that really has none.", "With a U, an order of the d orbitals can distort a crystal far more than it really does."], "caution": "Some of these results are doubtful; see the notes after them.", "structure": {"cell": {"a": 13.125, "b": 7.498, "c": 6.348, "beta": 90.29}, "sites": [["V", "2a", 0, 0, 0], ["V", "4b", 0.2369, 0.2327, 0.9972], ["S", "2a", 0.1591, 0, 0.8037], ["I", "2a", 0.6593, 0, 0.7434], ["I", "4b", 0.409, 0.2496, 0.7478], ["Br", "2a", 0.3221, 0, 0.235], ["Br", "2a", 0.8245, 0, 0.2213], ["Br", "4b", 0.0784, 0.2415, 0.2316]], "relaxed_in": "r²SCAN+U+rVV10 (U = 1 eV on V)", "before_relaxation": {"source": "a calculated one, made by putting other elements into a structure from the Materials Project or the Crystallography Open Database and relaxing it with the learned potential PET-OMat", "space_group": "P3m1", "cell": {"a": 7.456, "c": 6.914}, "sites": [["V", "3d", 0.1465, 0.8535, 0], ["S", "1a", 0, 0, 0.2002], ["I", "3d", 0.5012, 0.4988, 0.2251], ["Br", "1b", "1/3", "2/3", 0.8088], ["Br", "3d", 0.8393, 0.1607, 0.7723]]}}, "values": {"formation_energy_eV_per_atom": -0.827, "energy_above_hull_meV_per_atom": 55, "band_gap_eV": 0.67, "gap_is_direct": false, "least_direct_gap_eV": 0.73, "density_g_per_cm3": 4.71, "volume_Å3_per_atom": 28.4, "magnetic_order": "ferromagnetic", "kind_of_order_is_decided_in_this_method": true, "net_moment_μB_per_formula_unit": 6.0, "formation_energy_with_spin_orbit_eV_per_atom": -0.82, "band_gap_with_spin_orbit_eV": 0.52, "dimensions_of_bonding": 2, "is_polar": true, "nearest_neighbours_Å": {"V–S": 2.36, "V–Br": 2.55, "V–I": 2.74}, "neighbours": {"V1 and V2": "1 S at 2.36 to 2.44 Å, 3 Br at 2.55 to 2.71 Å and 2 I at 2.74 to 2.77 Å [VSBr₃I₂ octahedron, angles 85 to 95°]", "S": "3 V (2 at 2.36 and 1 at 2.44 Å)", "I1 and I2": "2 V at 2.74 to 2.77 Å (93° apart)", "Br1 and Br3": "2 V at 2.55 to 2.56 Å (86 to 88° apart)", "Br2": "3 V (1 at 2.70 and 2 at 2.71 Å)"}, "shortest_distances_of_other_pairs_Å": {"V–V": 3.49}, "lowest_mixture_of_other_formulas": [{"formula": "VBr2", "space_group": "P-3m1", "share_of_atoms": 0.545, "formation_energy_eV_per_atom": -1.209, "structure_is_from": "the Materials Project"}, {"formula": "I2", "share_of_atoms": 0.204}, {"formula": "V3S4", "space_group": "C2/m", "share_of_atoms": 0.159, "formation_energy_eV_per_atom": -1.066, "structure_is_from": "the Materials Project"}, {"formula": "VI3", "space_group": "P-1", "share_of_atoms": 0.091, "formation_energy_eV_per_atom": -0.585, "structure_is_by_analogy": true}], "energy_above_that_mixture_meV_per_atom": 55}, "notes_on_the_results": {"notes": ["The crystal's relaxation began in space group P3m1 with 11 atoms in the primitive cell, and didn't keep that symmetry.", "Through its 1 S, 2 I and 3 Br, each V shares edges with 4 V.", "The strongest bonds, judged by their lengths, form layers, and the shortest contact between those is I–Br at 3.92 Å.", "The formation energy is relative to V's fitted energy, orthorhombic S₈, solid I₂ and solid Br₂.", "Occupations of the d shells' natural orbitals, out of 1 for each spin, with U = 1 eV on V: V2, majority 0.99, 0.98, 0.35, 0.34, 0.19 and minority 0.24, 0.23, 0.09, 0.06, 0.05; V1, majority 0.99 × 2, 0.40, 0.30, 0.21 and minority 0.24, 0.23, 0.09, 0.05 × 2.", "The electrons with a U may settle in several states, and this is the lowest that a search found in this cell. The orbitals with a U have less symmetry than the starting structure, and the atoms were free to follow.", "The band gap is indirect, from Γ to the zone-boundary point k = (0, 0, 0.5). Both edges of the gap belong to the majority spin. The least direct gap within one spin lies at a point near k = (0.06, 0.03, 0.47). Here k is in the reciprocal axes of the conventional cell."]}, "run_times": {"relaxation_and_ground_state": ["The learned potential PET-OMat, first guess at the structure, which DFT may not use (11 atoms): 11 s on 4 vCPUs (AMD EPYC).", "r²SCAN+U+rVV10 single point, 13 runs (11 atoms): from 16 s (48 k-points, light settings) to 3.5 min (80 k-points, spin-polarised, light settings) on 4 vCPUs (Intel Xeon), summing to 13 min.", "r²SCAN+U+rVV10 single point, 16 runs (spin-polarised): from 11 s (22 atoms, 24 k-points, light settings) to 60 s (22 atoms, 36 k-points, light settings) on 16 vCPUs, summing to 6.2 min.", "r²SCAN+U+rVV10 search for the lowest filling of the orbitals, 3 runs (11 atoms, 9 k-points, spin-polarised, light settings): 38 s to 4.4 min each on 4 vCPUs (Intel Xeon), summing to 7.5 min.", "r²SCAN+U+rVV10 relaxation, 5 runs (spin-polarised): from 26 s (11 atoms, 120 k-points, 2 steps) to 1.9 min (11 atoms, 5×5×5 k-mesh, 12 steps) on 16 vCPUs (Intel Xeon), summing to 6.0 min.", "r²SCAN+U+rVV10 single point with band energies, 4 runs (11 atoms, spin-polarised): from 24 s (48 k-points, bands at 17 k-points) to 39 s (120 k-points, bands at 121 k-points) on 16 vCPUs (Intel Xeon), summing to 2.2 min.", "r²SCAN+U+rVV10+SOC single point with band energies, 2 runs (11 atoms, 48 k-points): 35 s (bands at 17 k-points) and 38 s (with a search for the band edges over many further k-points) on 16 vCPUs (Intel Xeon).", "Together these used 5.6 vCPU-hours."]}}